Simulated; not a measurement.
{"material": "amorphous Al₀.₈Lu₀.₂O₁.₅ on 4H-SiC", "family": "amorphous insulators on GaN and silicon carbide", "design": {"channel": "4H-SiC", "host": "Al", "guest": "Lu", "share": 0.2, "nitrogen": 0}, "what": "one periodic stack of amorphous Al₀.₈Lu₀.₂O₁.₅ and 4H-SiC(0001), with two interfaces", "formula": "Al35Lu9C120H24O78Si120", "method": "Quenched from the melt with the learned potential PET-MAD, and partly relaxed in r²SCAN with the channel's inner planes held. The barriers use this stack's line-up, HSE06 edges for the channel, and dielectric-dependent PBE0 edges for the vibrating glass. The channel is two mirrored halves, whose backs are capped with hydrogen and face each other across a gap.", "check_against_measurements": {"summary": "Barriers for holes were compared with 18 photoemission values from three groups, mostly of simple oxides on GaN. A change of insulator within one group's values was 0.63 eV off, against 1.03 eV for predicting no change, but among the metal oxides alone it was hardly better than predicting no change. Barriers for electrons failed the same check (1.6 eV off, no better than no change), and oxynitrides, the interface's own dipole and the other properties are unchecked.", "properties": {"barrier for holes": {"bar": "missed, with an error in a change of 0.63 eV, where 0.5 was allowed and predicting no change gives 1.03", "least_change_taken_as_resolved": "0.65 eV"}}, "failed": {"barrier for electrons": "an error in a change of 1.63 eV, against a bar of 0.50 and 1.60 for predicting no change"}}, "known_limit": "Against 12 measured cases on GaN and SiC, ten of this method's conduction edges were within about 0.8 eV, as often high as low. MgO's was about 3 eV too low, and that of an oxide of Al and Ti 1.5 eV too high. So a change in the barrier for electrons between insulators was no better than predicting none.", "caveats": ["By our own rule, a cell is partly crystallised if its cations' strongest Bragg peak is over half a perfect crystal's. Glassy ones have 0.15 to 0.4 of it, and some lie between.", "The hybrid's gaps of these glasses can miss those of real films by about 2 eV either way. Silica's is 9.9 eV against a measured 8.9 (Afanas'ev and Stesmans, 2000), and MgO's barriers on GaN are 2.3 eV for holes and 0.1 for electrons, against a measured 1.2 and 2.8 (Supardan and colleagues, 2019)."], "against_photoemission": "This very pair wasn't compared. In the check's Al₂O₃ on 4H-SiC, the insulator's conduction edge over the channel's valence edge is 0.82 eV below one group's measured value, and the barrier for holes is 0.71 eV above one group's measured value. This design may miss by another amount.", "quench_ps": 13.8, "partly_crystallised": false, "strongest_bragg_peak_of_the_cations": 0.248, "barriers_ev": {"electrons": 0.855, "holes": 2.903}, "r2scan_gap_at_one_k_point_ev": 2.869, "largest_force_left_ev_angstrom": 0.093, "structure_from_learned_potential": {"lattice_angstrom": [[9.228, 5.328, 0.0], [-9.228, 5.328, 0.0], [0.0, 0.0, 44.556]], "sites_fractional": [["Si", 0.0004, 0.5028, 0.6154], ["Si", 0.1676, 0.8374, 0.6142], ["Si", 0.0029, 0.003, 0.6152], ["Si", 0.1661, 0.3374, 0.6147], ["Si", 0.3321, 0.6707, 0.613], ["Si", 0.3317, 0.1739, 0.615], ["Si", 0.4982, 0.5034, 0.615], ["Si", 0.6646, 0.8359, 0.6158], ["Si", 0.5023, 0.0021, 0.6156], ["Si", 0.6619, 0.3382, 0.6168], ["Si", 0.8365, 0.6728, 0.616], ["Si", 0.8346, 0.1713, 0.6148], ["C", 0.1657, 0.6701, 0.6003], ["C", 0.3348, 0.0058, 0.6021], ["C", 0.1653, 0.1706, 0.6006], ["C", 0.3328, 0.5034, 0.6008], ["C", 0.5002, 0.8355, 0.6002], ["C", 0.4976, 0.3375, 0.6007], ["C", 0.6672, 0.6693, 0.6021], ["C", 0.8334, 0.0013, 0.6019], ["C", 0.6667, 0.1719, 0.6019], ["C", 0.8328, 0.5032, 0.6024], ["C", 0.0011, 0.8365, 0.6007], ["C", 0.0012, 0.3376, 0.6007], ["Si", 0.1661, 0.6671, 0.5582], ["Si", 0.3338, 0.0013, 0.559], ["Si", 0.1662, 0.1673, 0.5584], ["Si", 0.3333, 0.5002, 0.5583], ["Si", 0.5004, 0.8339, 0.5583], ["Si", 0.4996, 0.3339, 0.5586], ["Si", 0.6668, 0.667, 0.559], ["Si", 0.8332, 0.9999, 0.559], ["Si", 0.6665, 0.1678, 0.5591], ["Si", 0.8329, 0.5003, 0.5593], ["Si", 0.9999, 0.8336, 0.5584], ["Si", 0.0002, 0.3341, 0.5585], ["C", 0.1667, 0.5, 0.5445], ["C", 0.3333, 0.8333, 0.5445], ["C", 0.1667, 1.0, 0.5445], ["C", 0.3333, 0.3333, 0.5445], ["C", 0.5, 0.6667, 0.5445], ["C", 0.5, 0.1667, 0.5445], ["C", 0.6667, 0.5, 0.5445], ["C", 0.8333, 0.8333, 0.5445], ["C", 0.6667, 1.0, 0.5445], ["C", 0.8333, 0.3333, 0.5445], ["C", 0.0, 0.6667, 0.5445], ["C", 0.0, 0.1667, 0.5445], ["Si", 0.1667, 0.5, 0.502], ["Si", 0.3333, 0.8333, 0.502], ["Si", 0.1667, 1.0, 0.502], ["Si", 0.3333, 0.3333, 0.502], ["Si", 0.5, 0.6667, 0.502], ["Si", 0.5, 0.1667, 0.502], ["Si", 0.6667, 0.5, 0.502], ["Si", 0.8333, 0.8333, 0.502], ["Si", 0.6667, 1.0, 0.502], ["Si", 0.8333, 0.3333, 0.502], ["Si", 0.0, 0.6667, 0.502], ["Si", 0.0, 0.1667, 0.502], ["C", 0.1667, 0.6667, 0.4879], ["C", 0.3333, 0.0, 0.4879], ["C", 0.1667, 0.1667, 0.4879], ["C", 0.3333, 0.5, 0.4879], ["C", 0.5, 0.8333, 0.4879], ["C", 0.5, 0.3333, 0.4879], ["C", 0.6667, 0.6667, 0.4879], ["C", 0.8333, 0.0, 0.4879], ["C", 0.6667, 0.1667, 0.4879], ["C", 0.8333, 0.5, 0.4879], ["C", 0.0, 0.8333, 0.4879], ["C", 0.0, 0.3333, 0.4879], ["Si", 0.1667, 0.6667, 0.4455], ["Si", 0.3333, 0.0, 0.4455], ["Si", 0.1667, 0.1667, 0.4455], ["Si", 0.3333, 0.5, 0.4455], ["Si", 0.5, 0.8333, 0.4455], ["Si", 0.5, 0.3333, 0.4455], ["Si", 0.6667, 0.6667, 0.4455], ["Si", 0.8333, 0.0, 0.4455], ["Si", 0.6667, 0.1667, 0.4455], ["Si", 0.8333, 0.5, 0.4455], ["Si", 0.0, 0.8333, 0.4455], ["Si", 0.0, 0.3333, 0.4455], ["C", 1.0, 0.5, 0.4315], ["C", 0.1667, 0.8333, 0.4315], ["C", 0.0, 0.0, 0.4315], ["C", 0.1667, 0.3333, 0.4315], ["C", 0.3333, 0.6667, 0.4315], ["C", 0.3333, 0.1667, 0.4315], ["C", 0.5, 0.5, 0.4315], ["C", 0.6667, 0.8333, 0.4315], ["C", 0.5, 1.0, 0.4315], ["C", 0.6667, 0.3333, 0.4315], ["C", 0.8333, 0.6667, 0.4315], ["C", 0.8333, 0.1667, 0.4315], ["Si", 1.0, 0.5, 0.389], ["Si", 0.1667, 0.8333, 0.389], ["Si", 0.0, 0.0, 0.389], ["Si", 0.1667, 0.3333, 0.389], ["Si", 0.3333, 0.6667, 0.389], ["Si", 0.3333, 0.1667, 0.389], ["Si", 0.5, 0.5, 0.389], ["Si", 0.6667, 0.8333, 0.389], ["Si", 0.5, 1.0, 0.389], ["Si", 0.6667, 0.3333, 0.389], ["Si", 0.8333, 0.6667, 0.389], ["Si", 0.8333, 0.1667, 0.389], ["C", 0.1667, 0.6667, 0.3749], ["C", 0.3333, 0.0, 0.3749], ["C", 0.1667, 0.1667, 0.3749], ["C", 0.3333, 0.5, 0.3749], ["C", 0.5, 0.8333, 0.3749], ["C", 0.5, 0.3333, 0.3749], ["C", 0.6667, 0.6667, 0.3749], ["C", 0.8333, 0.0, 0.3749], ["C", 0.6667, 0.1667, 0.3749], ["C", 0.8333, 0.5, 0.3749], ["C", 0.0, 0.8333, 0.3749], ["C", 0.0, 0.3333, 0.3749], ["H", 0.1667, 0.6667, 0.3508], ["H", 0.3333, 0.0, 0.3508], ["H", 0.1667, 0.1667, 0.3508], ["H", 0.3333, 0.5, 0.3508], ["H", 0.5, 0.8333, 0.3508], ["H", 0.5, 0.3333, 0.3508], ["H", 0.6667, 0.6667, 0.3508], ["H", 0.8333, 0.0, 0.3508], ["H", 0.6667, 0.1667, 0.3508], ["H", 0.8333, 0.5, 0.3508], ["H", 0.0, 0.8333, 0.3508], ["H", 0.0, 0.3333, 0.3508], ["Si", 0.0007, 0.4963, 0.998], ["Si", 0.1689, 0.8369, 0.9993], ["Si", 0.9957, 0.0002, 0.9993], ["Si", 0.1656, 0.3332, 0.0013], ["Si", 0.3316, 0.6676, 0.0005], ["Si", 0.3315, 0.1671, 0.0012], ["Si", 0.5013, 0.5018, 0.0017], ["Si", 0.664, 0.829, 0.9995], ["Si", 0.4983, 0.0016, 0.9992], ["Si", 0.6661, 0.3327, 0.0], ["Si", 0.8364, 0.6623, 0.9998], ["Si", 0.8243, 0.1631, 0.0002], ["C", 0.1632, 0.6662, 0.0134], ["C", 0.333, 0.0008, 0.0143], ["C", 0.1635, 0.1657, 0.0143], ["C", 0.3327, 0.5002, 0.0148], ["C", 0.4999, 0.8345, 0.0135], ["C", 0.5, 0.3341, 0.0145], ["C", 0.6696, 0.6659, 0.0139], ["C", 0.8293, 0.998, 0.0138], ["C", 0.6619, 0.1662, 0.0148], ["C", 0.8349, 0.4971, 0.0137], ["C", 0.9996, 0.8337, 0.0131], ["C", 0.9975, 0.3305, 0.0134], ["Si", 0.1655, 0.6665, 0.0561], ["Si", 0.3334, 1.0, 0.0566], ["Si", 0.1657, 0.1663, 0.0567], ["Si", 0.3332, 0.5, 0.0569], ["Si", 0.5003, 0.8341, 0.0562], ["Si", 0.5003, 0.3333, 0.0568], ["Si", 0.6675, 0.6667, 0.0565], ["Si", 0.8324, 0.9995, 0.0563], ["Si", 0.6655, 0.1664, 0.0567], ["Si", 0.8341, 0.4995, 0.0563], ["Si", 0.9999, 0.8334, 0.0561], ["Si", 0.9995, 0.333, 0.0563], ["C", 0.1667, 0.5, 0.0705], ["C", 0.3333, 0.8333, 0.0705], ["C", 0.1667, 1.0, 0.0705], ["C", 0.3333, 0.3333, 0.0705], ["C", 0.5, 0.6667, 0.0705], ["C", 0.5, 0.1667, 0.0705], ["C", 0.6667, 0.5, 0.0705], ["C", 0.8333, 0.8333, 0.0705], ["C", 0.6667, 1.0, 0.0705], ["C", 0.8333, 0.3333, 0.0705], ["C", 0.0, 0.6667, 0.0705], ["C", 0.0, 0.1667, 0.0705], ["Si", 0.1667, 0.5, 0.113], ["Si", 0.3333, 0.8333, 0.113], ["Si", 0.1667, 1.0, 0.113], ["Si", 0.3333, 0.3333, 0.113], ["Si", 0.5, 0.6667, 0.113], ["Si", 0.5, 0.1667, 0.113], ["Si", 0.6667, 0.5, 0.113], ["Si", 0.8333, 0.8333, 0.113], ["Si", 0.6667, 1.0, 0.113], ["Si", 0.8333, 0.3333, 0.113], ["Si", 0.0, 0.6667, 0.113], ["Si", 0.0, 0.1667, 0.113], ["C", 0.1667, 0.6667, 0.1272], ["C", 0.3333, 0.0, 0.1272], ["C", 0.1667, 0.1667, 0.1272], ["C", 0.3333, 0.5, 0.1272], ["C", 0.5, 0.8333, 0.1272], ["C", 0.5, 0.3333, 0.1272], ["C", 0.6667, 0.6667, 0.1272], ["C", 0.8333, 0.0, 0.1272], ["C", 0.6667, 0.1667, 0.1272], ["C", 0.8333, 0.5, 0.1272], ["C", 0.0, 0.8333, 0.1272], ["C", 0.0, 0.3333, 0.1272], ["Si", 0.1667, 0.6667, 0.1695], ["Si", 0.3333, 0.0, 0.1695], ["Si", 0.1667, 0.1667, 0.1695], ["Si", 0.3333, 0.5, 0.1695], ["Si", 0.5, 0.8333, 0.1695], ["Si", 0.5, 0.3333, 0.1695], ["Si", 0.6667, 0.6667, 0.1695], ["Si", 0.8333, 0.0, 0.1695], ["Si", 0.6667, 0.1667, 0.1695], ["Si", 0.8333, 0.5, 0.1695], ["Si", 0.0, 0.8333, 0.1695], ["Si", 0.0, 0.3333, 0.1695], ["C", 1.0, 0.5, 0.1835], ["C", 0.1667, 0.8333, 0.1835], ["C", 0.0, 0.0, 0.1835], ["C", 0.1667, 0.3333, 0.1835], ["C", 0.3333, 0.6667, 0.1835], ["C", 0.3333, 0.1667, 0.1835], ["C", 0.5, 0.5, 0.1835], ["C", 0.6667, 0.8333, 0.1835], ["C", 0.5, 1.0, 0.1835], ["C", 0.6667, 0.3333, 0.1835], ["C", 0.8333, 0.6667, 0.1835], ["C", 0.8333, 0.1667, 0.1835], ["Si", 1.0, 0.5, 0.226], ["Si", 0.1667, 0.8333, 0.226], ["Si", 0.0, 0.0, 0.226], ["Si", 0.1667, 0.3333, 0.226], ["Si", 0.3333, 0.6667, 0.226], ["Si", 0.3333, 0.1667, 0.226], ["Si", 0.5, 0.5, 0.226], ["Si", 0.6667, 0.8333, 0.226], ["Si", 0.5, 1.0, 0.226], ["Si", 0.6667, 0.3333, 0.226], ["Si", 0.8333, 0.6667, 0.226], ["Si", 0.8333, 0.1667, 0.226], ["C", 0.1667, 0.6667, 0.2402], ["C", 0.3333, 0.0, 0.2402], ["C", 0.1667, 0.1667, 0.2402], ["C", 0.3333, 0.5, 0.2402], ["C", 0.5, 0.8333, 0.2402], ["C", 0.5, 0.3333, 0.2402], ["C", 0.6667, 0.6667, 0.2402], ["C", 0.8333, 0.0, 0.2402], ["C", 0.6667, 0.1667, 0.2402], ["C", 0.8333, 0.5, 0.2402], ["C", 0.0, 0.8333, 0.2402], ["C", 0.0, 0.3333, 0.2402], ["H", 0.1667, 0.6667, 0.2642], ["H", 0.3333, 0.0, 0.2642], ["H", 0.1667, 0.1667, 0.2642], ["H", 0.3333, 0.5, 0.2642], ["H", 0.5, 0.8333, 0.2642], ["H", 0.5, 0.3333, 0.2642], ["H", 0.6667, 0.6667, 0.2642], ["H", 0.8333, 0.0, 0.2642], ["H", 0.6667, 0.1667, 0.2642], ["H", 0.8333, 0.5, 0.2642], ["H", 0.0, 0.8333, 0.2642], ["H", 0.0, 0.3333, 0.2642], ["O", 0.8472, 0.1803, 0.6505], ["Lu", 0.4663, 0.3886, 0.8395], ["O", 0.1108, 0.0764, 0.7558], ["Al", 0.4246, 0.4295, 0.7348], ["O", 0.6646, 0.5278, 0.9177], ["O", 0.4711, 0.1383, 0.918], ["Lu", 0.6783, 0.6784, 0.6858], ["Al", 0.7928, 0.4881, 0.936], ["O", 0.9879, 0.2952, 0.8574], ["Al", 0.8582, 0.1727, 0.6879], ["Lu", 0.642, 0.3046, 0.7258], ["O", 0.8458, 0.6472, 0.9627], ["Al", 0.3406, 0.1621, 0.8992], ["Al", 0.6997, 0.0138, 0.7388], ["O", 0.1805, 0.3431, 0.9631], ["O", 0.6342, 0.8981, 0.8609], ["O", 0.7787, 0.3614, 0.8025], ["Al", 0.6439, 0.1789, 0.9358], ["Lu", 0.667, 0.7776, 0.7788], ["Al", 0.1008, 0.4752, 0.8463], ["O", 0.3262, 0.1967, 0.6521], ["O", 0.0073, 0.1483, 0.6997], ["O", 0.3048, 0.8108, 0.9124], ["Al", 0.353, 0.4839, 0.8915], ["O", 0.2002, 0.9857, 0.9099], ["Al", 0.2118, 0.7171, 0.6754], ["O", 0.203, 0.5059, 0.9109], ["O", 0.161, 0.0082, 0.6989], ["O", 0.6505, 0.8288, 0.6528], ["Lu", 0.8164, 0.0098, 0.932], ["O", 0.6811, 0.4572, 0.8552], ["Al", 0.0125, 0.8256, 0.6767], ["O", 0.9722, 0.5301, 0.8516], ["Al", 0.5314, 0.8714, 0.6768], ["O", 0.0009, 0.4787, 0.9608], ["O", 0.8496, 0.6984, 0.653], ["O", 0.8901, 0.9096, 0.8044], ["O", 0.3214, 0.6644, 0.6505], ["O", 0.1871, 0.5482, 0.6981], ["O", 0.7202, 0.2161, 0.8579], ["O", 0.7912, 0.8059, 0.9156], ["O", 0.6, 0.4642, 0.7056], ["O", 0.1635, 0.83, 0.6516], ["O", 0.9528, 0.2315, 0.7775], ["O", 0.4707, 0.6404, 0.9163], ["Lu", 0.1359, 0.7373, 0.8761], ["Al", 0.9553, 0.8957, 0.841], ["Al", 0.8364, 0.2362, 0.8902], ["O", 0.4734, 0.1791, 0.6978], ["Lu", 0.3576, 0.6685, 0.7387], ["O", 0.515, 0.6763, 0.8166], ["Al", 0.3338, 0.6585, 0.8167], ["O", 0.7969, 0.1546, 0.9644], ["Al", 0.3191, 0.5086, 0.6752], ["O", 0.3294, 0.1833, 0.9648], ["O", 0.4935, 0.0141, 0.9622], ["O", 0.52, 0.5623, 0.8687], ["O", 0.3241, 0.6666, 0.9649], ["O", 0.6714, 0.0492, 0.8066], ["O", 0.0153, 0.5115, 0.6517], ["O", 0.3388, 0.324, 0.9111], ["Al", 0.6302, 0.6649, 0.9353], ["Al", 0.3427, 0.3401, 0.9498], ["O", 0.2646, 0.378, 0.8578], ["O", 0.0306, 0.0066, 0.6517], ["Al", 0.2949, 0.1254, 0.764], ["O", 0.4437, 0.2967, 0.7541], ["O", 0.8403, 0.9789, 0.7505], ["O", 0.4864, 0.5021, 0.6528], ["O", 0.6599, 0.8111, 0.9629], ["Al", 0.2987, 0.0258, 0.8363], ["O", 0.9708, 0.2305, 0.9153], ["Al", 0.1627, 0.1747, 0.6743], ["O", 0.553, 0.8666, 0.7549], ["Al", 0.33, 0.0062, 0.707], ["O", 0.3352, 0.0973, 0.8003], ["O", 0.1743, 0.4842, 0.8097], ["O", 0.4963, 0.5004, 0.9643], ["Lu", 0.4533, 0.972, 0.7848], ["O", 0.792, 0.7439, 0.8544], ["O", 0.6798, 0.1571, 0.754], ["Al", 0.6133, 0.033, 0.8455], ["O", 0.1198, 0.8793, 0.8431], ["O", 0.0429, 0.6811, 0.6961], ["O", 0.3276, 0.3586, 0.6978], ["O", 0.0155, 0.0486, 0.8625], ["O", 0.9852, 0.9984, 0.9627], ["Al", 0.0974, 0.2189, 0.8484], ["O", 0.179, 0.3413, 0.6523], ["Al", 0.1427, 0.353, 0.7834], ["Al", 0.7847, 0.2161, 0.7882], ["O", 0.9349, 0.6572, 0.9019], ["O", 0.5042, 0.9827, 0.6513], ["O", 0.1823, 0.8589, 0.9626], ["O", 0.261, 0.6488, 0.8534], ["O", 0.1314, 0.2088, 0.8079], ["O", 0.3217, 0.7448, 0.7846], ["O", 0.3392, 0.0038, 0.7465], ["Al", 0.7581, 0.6067, 0.8829], ["O", 0.3569, 0.8533, 0.6984], ["O", 0.6899, 0.0148, 0.7001], ["O", 0.4258, 0.966, 0.8364], ["O", 0.542, 0.6121, 0.7485], ["O", 0.6739, 0.3353, 0.9629], ["Al", 0.3357, 0.6785, 0.927], ["O", 0.8567, 0.3299, 0.7046], ["O", 0.8865, 0.8316, 0.7047], ["O", 0.7949, 0.3492, 0.9144], ["O", 0.69, 0.0781, 0.9097], ["O", 0.6379, 0.3493, 0.6525], ["O", 0.3608, 0.1793, 0.8599], ["Al", 0.4856, 0.3331, 0.6744], ["Al", 0.9958, 0.4951, 0.6908], ["Al", 0.6181, 0.7374, 0.8526], ["O", 0.2685, 0.4364, 0.7544], ["Al", 0.3353, 0.9638, 0.9353], ["O", 0.4753, 0.6853, 0.6956], ["Al", 0.9799, 0.0703, 0.7827], ["Al", 0.7924, 0.3933, 0.841], ["Lu", 0.9983, 0.8419, 0.933], ["Al", 0.0674, 0.3843, 0.9371], ["Al", 0.9952, 0.002, 0.7223]]}, "structure_after_r2scan": {"lattice_angstrom": [[9.228, 5.328, 0.0], [-9.228, 5.328, 0.0], [0.0, 0.0, 44.556]], "sites_fractional": [["Si", 0.0021, 0.5013, 0.6154], ["Si", 0.1685, 0.8353, 0.6141], ["Si", 0.004, 0.0011, 0.6151], ["Si", 0.167, 0.3351, 0.6147], ["Si", 0.3334, 0.6686, 0.6129], ["Si", 0.3325, 0.1714, 0.6148], ["Si", 0.4991, 0.5013, 0.6148], ["Si", 0.6655, 0.8339, 0.6156], ["Si", 0.5035, 0.9999, 0.6156], ["Si", 0.6627, 0.336, 0.6168], ["Si", 0.8377, 0.671, 0.6158], ["Si", 0.8356, 0.1695, 0.6149], ["C", 0.1671, 0.6686, 0.6003], ["C", 0.3357, 0.0038, 0.6022], ["C", 0.1662, 0.1689, 0.6005], ["C", 0.3336, 0.5015, 0.6007], ["C", 0.5009, 0.8336, 0.6002], ["C", 0.4986, 0.3355, 0.6006], ["C", 0.6682, 0.6676, 0.602], ["C", 0.8343, 0.9997, 0.6019], ["C", 0.6676, 0.1701, 0.602], ["C", 0.834, 0.5014, 0.6026], ["C", 0.0021, 0.8348, 0.6006], ["C", 0.0019, 0.3359, 0.6008], ["Si", 0.1664, 0.6668, 0.5582], ["Si", 0.334, 0.001, 0.559], ["Si", 0.1663, 0.167, 0.5584], ["Si", 0.3333, 0.4999, 0.5583], ["Si", 0.5005, 0.8334, 0.5583], ["Si", 0.4997, 0.3336, 0.5585], ["Si", 0.6669, 0.6666, 0.559], ["Si", 0.8334, 0.9995, 0.5591], ["Si", 0.6666, 0.1675, 0.5592], ["Si", 0.8332, 0.4999, 0.5594], ["Si", 0.0002, 0.8333, 0.5585], ["Si", 0.0004, 0.3338, 0.5586], ["C", 0.1667, 0.5, 0.5445], ["C", 0.3333, 0.8333, 0.5445], ["C", 0.1667, 1.0, 0.5445], ["C", 0.3333, 0.3333, 0.5445], ["C", 0.5, 0.6667, 0.5445], ["C", 0.5, 0.1667, 0.5445], ["C", 0.6667, 0.5, 0.5445], ["C", 0.8333, 0.8333, 0.5445], ["C", 0.6667, 1.0, 0.5445], ["C", 0.8333, 0.3333, 0.5445], ["C", 0.0, 0.6667, 0.5445], ["C", 0.0, 0.1667, 0.5445], ["Si", 0.1667, 0.5, 0.502], ["Si", 0.3333, 0.8333, 0.502], ["Si", 0.1667, 1.0, 0.502], ["Si", 0.3333, 0.3333, 0.502], ["Si", 0.5, 0.6667, 0.502], ["Si", 0.5, 0.1667, 0.502], ["Si", 0.6667, 0.5, 0.502], ["Si", 0.8333, 0.8333, 0.502], ["Si", 0.6667, 1.0, 0.502], ["Si", 0.8333, 0.3333, 0.502], ["Si", 0.0, 0.6667, 0.502], ["Si", 0.0, 0.1667, 0.502], ["C", 0.1667, 0.6667, 0.4879], ["C", 0.3333, 0.0, 0.4879], ["C", 0.1667, 0.1667, 0.4879], ["C", 0.3333, 0.5, 0.4879], ["C", 0.5, 0.8333, 0.4879], ["C", 0.5, 0.3333, 0.4879], ["C", 0.6667, 0.6667, 0.4879], ["C", 0.8333, 0.0, 0.4879], ["C", 0.6667, 0.1667, 0.4879], ["C", 0.8333, 0.5, 0.4879], ["C", 0.0, 0.8333, 0.4879], ["C", 0.0, 0.3333, 0.4879], ["Si", 0.1667, 0.6667, 0.4455], ["Si", 0.3333, 0.0, 0.4455], ["Si", 0.1667, 0.1667, 0.4455], ["Si", 0.3333, 0.5, 0.4455], ["Si", 0.5, 0.8333, 0.4455], ["Si", 0.5, 0.3333, 0.4455], ["Si", 0.6667, 0.6667, 0.4455], ["Si", 0.8333, 0.0, 0.4455], ["Si", 0.6667, 0.1667, 0.4455], ["Si", 0.8333, 0.5, 0.4455], ["Si", 0.0, 0.8333, 0.4455], ["Si", 0.0, 0.3333, 0.4455], ["C", 1.0, 0.5, 0.4315], ["C", 0.1667, 0.8333, 0.4315], ["C", 0.0, 0.0, 0.4315], ["C", 0.1667, 0.3333, 0.4315], ["C", 0.3333, 0.6667, 0.4315], ["C", 0.3333, 0.1667, 0.4315], ["C", 0.5, 0.5, 0.4315], ["C", 0.6667, 0.8333, 0.4315], ["C", 0.5, 1.0, 0.4315], ["C", 0.6667, 0.3333, 0.4315], ["C", 0.8333, 0.6667, 0.4315], ["C", 0.8333, 0.1667, 0.4315], ["Si", 1.0, 0.5, 0.389], ["Si", 0.1667, 0.8333, 0.389], ["Si", 0.0, 0.0, 0.389], ["Si", 0.1667, 0.3333, 0.389], ["Si", 0.3333, 0.6667, 0.389], ["Si", 0.3333, 0.1667, 0.389], ["Si", 0.5, 0.5, 0.389], ["Si", 0.6667, 0.8333, 0.389], ["Si", 0.5, 1.0, 0.389], ["Si", 0.6667, 0.3333, 0.389], ["Si", 0.8333, 0.6667, 0.389], ["Si", 0.8333, 0.1667, 0.389], ["C", 0.1667, 0.6667, 0.3749], ["C", 0.3333, 0.0, 0.3749], ["C", 0.1667, 0.1667, 0.3749], ["C", 0.3333, 0.5, 0.3749], ["C", 0.5, 0.8333, 0.3749], ["C", 0.5, 0.3333, 0.3749], ["C", 0.6667, 0.6667, 0.3749], ["C", 0.8333, 0.0, 0.3749], ["C", 0.6667, 0.1667, 0.3749], ["C", 0.8333, 0.5, 0.3749], ["C", 0.0, 0.8333, 0.3749], ["C", 0.0, 0.3333, 0.3749], ["H", 0.1667, 0.6667, 0.3508], ["H", 0.3333, 0.0, 0.3508], ["H", 0.1667, 0.1667, 0.3508], ["H", 0.3333, 0.5, 0.3508], ["H", 0.5, 0.8333, 0.3508], ["H", 0.5, 0.3333, 0.3508], ["H", 0.6667, 0.6667, 0.3508], ["H", 0.8333, 0.0, 0.3508], ["H", 0.6667, 0.1667, 0.3508], ["H", 0.8333, 0.5, 0.3508], ["H", 0.0, 0.8333, 0.3508], ["H", 0.0, 0.3333, 0.3508], ["Si", 0.0009, 0.4942, 0.998], ["Si", 0.1694, 0.835, 0.9994], ["Si", 0.9961, 0.9984, 0.9992], ["Si", 0.1662, 0.3316, 0.0012], ["Si", 0.3319, 0.6659, 0.0004], ["Si", 0.3318, 0.1654, 0.0011], ["Si", 0.5014, 0.5, 0.0016], ["Si", 0.6638, 0.8268, 0.9994], ["Si", 0.4983, 0.9994, 0.9995], ["Si", 0.666, 0.3306, 0.0001], ["Si", 0.8363, 0.6601, 0.9998], ["Si", 0.8238, 0.1609, 0.0001], ["C", 0.1637, 0.6645, 0.0132], ["C", 0.3331, 0.9994, 0.0143], ["C", 0.1637, 0.164, 0.0142], ["C", 0.3331, 0.499, 0.0146], ["C", 0.4999, 0.8326, 0.0135], ["C", 0.5004, 0.3325, 0.0144], ["C", 0.6697, 0.664, 0.0139], ["C", 0.8295, 0.9964, 0.0136], ["C", 0.6621, 0.1646, 0.0148], ["C", 0.8351, 0.4953, 0.0136], ["C", 0.9998, 0.8318, 0.0129], ["C", 0.9976, 0.3285, 0.0132], ["Si", 0.1654, 0.6661, 0.056], ["Si", 0.3334, 0.9998, 0.0565], ["Si", 0.1656, 0.1659, 0.0566], ["Si", 0.3332, 0.4998, 0.0568], ["Si", 0.5003, 0.8338, 0.0561], ["Si", 0.5003, 0.3331, 0.0567], ["Si", 0.6675, 0.6663, 0.0565], ["Si", 0.8324, 0.9992, 0.0561], ["Si", 0.6654, 0.1661, 0.0566], ["Si", 0.834, 0.4991, 0.0562], ["Si", 0.9999, 0.833, 0.056], ["Si", 0.9995, 0.3325, 0.0562], ["C", 0.1667, 0.5, 0.0705], ["C", 0.3333, 0.8333, 0.0705], ["C", 0.1667, 1.0, 0.0705], ["C", 0.3333, 0.3333, 0.0705], ["C", 0.5, 0.6667, 0.0705], ["C", 0.5, 0.1667, 0.0705], ["C", 0.6667, 0.5, 0.0705], ["C", 0.8333, 0.8333, 0.0705], ["C", 0.6667, 1.0, 0.0705], ["C", 0.8333, 0.3333, 0.0705], ["C", 0.0, 0.6667, 0.0705], ["C", 0.0, 0.1667, 0.0705], ["Si", 0.1667, 0.5, 0.113], ["Si", 0.3333, 0.8333, 0.113], ["Si", 0.1667, 1.0, 0.113], ["Si", 0.3333, 0.3333, 0.113], ["Si", 0.5, 0.6667, 0.113], ["Si", 0.5, 0.1667, 0.113], ["Si", 0.6667, 0.5, 0.113], ["Si", 0.8333, 0.8333, 0.113], ["Si", 0.6667, 1.0, 0.113], ["Si", 0.8333, 0.3333, 0.113], ["Si", 0.0, 0.6667, 0.113], ["Si", 0.0, 0.1667, 0.113], ["C", 0.1667, 0.6667, 0.1272], ["C", 0.3333, 0.0, 0.1272], ["C", 0.1667, 0.1667, 0.1272], ["C", 0.3333, 0.5, 0.1272], ["C", 0.5, 0.8333, 0.1272], ["C", 0.5, 0.3333, 0.1272], ["C", 0.6667, 0.6667, 0.1272], ["C", 0.8333, 0.0, 0.1272], ["C", 0.6667, 0.1667, 0.1272], ["C", 0.8333, 0.5, 0.1272], ["C", 0.0, 0.8333, 0.1272], ["C", 0.0, 0.3333, 0.1272], ["Si", 0.1667, 0.6667, 0.1695], ["Si", 0.3333, 0.0, 0.1695], ["Si", 0.1667, 0.1667, 0.1695], ["Si", 0.3333, 0.5, 0.1695], ["Si", 0.5, 0.8333, 0.1695], ["Si", 0.5, 0.3333, 0.1695], ["Si", 0.6667, 0.6667, 0.1695], ["Si", 0.8333, 0.0, 0.1695], ["Si", 0.6667, 0.1667, 0.1695], ["Si", 0.8333, 0.5, 0.1695], ["Si", 0.0, 0.8333, 0.1695], ["Si", 0.0, 0.3333, 0.1695], ["C", 1.0, 0.5, 0.1835], ["C", 0.1667, 0.8333, 0.1835], ["C", 0.0, 0.0, 0.1835], ["C", 0.1667, 0.3333, 0.1835], ["C", 0.3333, 0.6667, 0.1835], ["C", 0.3333, 0.1667, 0.1835], ["C", 0.5, 0.5, 0.1835], ["C", 0.6667, 0.8333, 0.1835], ["C", 0.5, 1.0, 0.1835], ["C", 0.6667, 0.3333, 0.1835], ["C", 0.8333, 0.6667, 0.1835], ["C", 0.8333, 0.1667, 0.1835], ["Si", 1.0, 0.5, 0.226], ["Si", 0.1667, 0.8333, 0.226], ["Si", 0.0, 0.0, 0.226], ["Si", 0.1667, 0.3333, 0.226], ["Si", 0.3333, 0.6667, 0.226], ["Si", 0.3333, 0.1667, 0.226], ["Si", 0.5, 0.5, 0.226], ["Si", 0.6667, 0.8333, 0.226], ["Si", 0.5, 1.0, 0.226], ["Si", 0.6667, 0.3333, 0.226], ["Si", 0.8333, 0.6667, 0.226], ["Si", 0.8333, 0.1667, 0.226], ["C", 0.1667, 0.6667, 0.2402], ["C", 0.3333, 0.0, 0.2402], ["C", 0.1667, 0.1667, 0.2402], ["C", 0.3333, 0.5, 0.2402], ["C", 0.5, 0.8333, 0.2402], ["C", 0.5, 0.3333, 0.2402], ["C", 0.6667, 0.6667, 0.2402], ["C", 0.8333, 0.0, 0.2402], ["C", 0.6667, 0.1667, 0.2402], ["C", 0.8333, 0.5, 0.2402], ["C", 0.0, 0.8333, 0.2402], ["C", 0.0, 0.3333, 0.2402], ["H", 0.1667, 0.6667, 0.2642], ["H", 0.3333, 0.0, 0.2642], ["H", 0.1667, 0.1667, 0.2642], ["H", 0.3333, 0.5, 0.2642], ["H", 0.5, 0.8333, 0.2642], ["H", 0.5, 0.3333, 0.2642], ["H", 0.6667, 0.6667, 0.2642], ["H", 0.8333, 0.0, 0.2642], ["H", 0.6667, 0.1667, 0.2642], ["H", 0.8333, 0.5, 0.2642], ["H", 0.0, 0.8333, 0.2642], ["H", 0.0, 0.3333, 0.2642], ["O", 0.85, 0.1778, 0.6504], ["Lu", 0.4679, 0.3791, 0.8393], ["O", 0.1149, 0.0689, 0.7556], ["Al", 0.4308, 0.423, 0.7344], ["O", 0.6663, 0.5227, 0.9174], ["O", 0.4718, 0.1329, 0.9181], ["Lu", 0.6805, 0.6738, 0.6853], ["Al", 0.7937, 0.4834, 0.9362], ["O", 0.9926, 0.2897, 0.8572], ["Al", 0.8603, 0.1661, 0.6877], ["Lu", 0.6419, 0.2957, 0.7254], ["O", 0.8457, 0.6438, 0.9626], ["Al", 0.3415, 0.1561, 0.8993], ["Al", 0.703, 0.0071, 0.7383], ["O", 0.1814, 0.3405, 0.963], ["O", 0.6445, 0.8952, 0.8603], ["O", 0.7847, 0.3559, 0.8019], ["Al", 0.6446, 0.1746, 0.9361], ["Lu", 0.6729, 0.7737, 0.7787], ["Al", 0.1023, 0.4689, 0.8454], ["O", 0.3274, 0.1934, 0.6519], ["O", 0.0096, 0.1421, 0.6994], ["O", 0.307, 0.8054, 0.9125], ["Al", 0.3556, 0.4787, 0.8911], ["O", 0.2017, 0.9798, 0.9099], ["Al", 0.2111, 0.7097, 0.6749], ["O", 0.2043, 0.5013, 0.9107], ["O", 0.1629, 0.0015, 0.6986], ["O", 0.6502, 0.8236, 0.6527], ["Lu", 0.8149, 0.0044, 0.9322], ["O", 0.684, 0.4507, 0.8544], ["Al", 0.0145, 0.8204, 0.6766], ["O", 0.9751, 0.5246, 0.8511], ["Al", 0.5313, 0.8661, 0.6765], ["O", 0.0005, 0.475, 0.9606], ["O", 0.8511, 0.6954, 0.6528], ["O", 0.8957, 0.9023, 0.804], ["O", 0.3247, 0.6613, 0.6505], ["O", 0.1898, 0.5418, 0.6981], ["O", 0.7245, 0.2105, 0.8574], ["O", 0.7915, 0.801, 0.9155], ["O", 0.6017, 0.4583, 0.7055], ["O", 0.1632, 0.8244, 0.6515], ["O", 0.9579, 0.2255, 0.777], ["O", 0.4719, 0.6345, 0.9161], ["Lu", 0.1386, 0.7294, 0.8762], ["Al", 0.9606, 0.8879, 0.8407], ["Al", 0.8372, 0.2314, 0.8904], ["O", 0.4738, 0.172, 0.6973], ["Lu", 0.361, 0.6598, 0.739], ["O", 0.521, 0.6737, 0.8164], ["Al", 0.3383, 0.6523, 0.8166], ["O", 0.794, 0.1495, 0.9643], ["Al", 0.3221, 0.5042, 0.675], ["O", 0.3304, 0.181, 0.9648], ["O", 0.4935, 0.0102, 0.9623], ["O", 0.5238, 0.5573, 0.8684], ["O", 0.3257, 0.6639, 0.9648], ["O", 0.6779, 0.043, 0.806], ["O", 0.0219, 0.5114, 0.6518], ["O", 0.3403, 0.3187, 0.9109], ["Al", 0.6316, 0.6599, 0.9353], ["Al", 0.3434, 0.3368, 0.9497], ["O", 0.2695, 0.3701, 0.8575], ["O", 0.0334, 0.0041, 0.6515], ["Al", 0.2991, 0.1188, 0.764], ["O", 0.4483, 0.2888, 0.7536], ["O", 0.8445, 0.9738, 0.7502], ["O", 0.4874, 0.4984, 0.6528], ["O", 0.6605, 0.8072, 0.9628], ["Al", 0.3041, 0.0183, 0.8361], ["O", 0.9715, 0.2261, 0.9153], ["Al", 0.1643, 0.1705, 0.6739], ["O", 0.5568, 0.8596, 0.7542], ["Al", 0.3312, 0.9991, 0.7067], ["O", 0.3418, 0.093, 0.8003], ["O", 0.1786, 0.4782, 0.8092], ["O", 0.4974, 0.4972, 0.964], ["Lu", 0.4585, 0.9657, 0.7842], ["O", 0.7966, 0.7365, 0.8541], ["O", 0.6817, 0.1493, 0.7538], ["Al", 0.6196, 0.0272, 0.8449], ["O", 0.1249, 0.871, 0.8428], ["O", 0.0437, 0.6744, 0.6962], ["O", 0.3313, 0.3535, 0.6976], ["O", 0.0217, 0.0414, 0.862], ["O", 0.9854, 0.995, 0.9624], ["Al", 0.1011, 0.2123, 0.8484], ["O", 0.1811, 0.3378, 0.6523], ["Al", 0.1477, 0.3458, 0.7833], ["Al", 0.79, 0.2102, 0.7877], ["O", 0.9373, 0.6523, 0.9018], ["O", 0.5063, 0.9794, 0.6513], ["O", 0.1825, 0.8557, 0.9626], ["O", 0.2634, 0.641, 0.8531], ["O", 0.1351, 0.2018, 0.8078], ["O", 0.3267, 0.738, 0.7844], ["O", 0.3424, 0.9972, 0.7462], ["Al", 0.7599, 0.5988, 0.8826], ["O", 0.3572, 0.8469, 0.6978], ["O", 0.6917, 0.0087, 0.6997], ["O", 0.4319, 0.9592, 0.8356], ["O", 0.5472, 0.6041, 0.7492], ["O", 0.6744, 0.3318, 0.9628], ["Al", 0.3375, 0.673, 0.927], ["O", 0.8599, 0.3233, 0.7044], ["O", 0.8892, 0.8257, 0.7047], ["O", 0.796, 0.3455, 0.9142], ["O", 0.6893, 0.0739, 0.9095], ["O", 0.6387, 0.346, 0.6524], ["O", 0.3655, 0.1709, 0.86], ["Al", 0.4864, 0.3277, 0.6742], ["Al", 0.9983, 0.4888, 0.6907], ["Al", 0.6237, 0.7322, 0.8525], ["O", 0.2738, 0.4286, 0.7544], ["Al", 0.3363, 0.9579, 0.9355], ["O", 0.4782, 0.6805, 0.6959], ["Al", 0.9842, 0.0637, 0.7825], ["Al", 0.7962, 0.3874, 0.8404], ["Lu", 0.9992, 0.8375, 0.9332], ["Al", 0.0682, 0.3808, 0.937], ["Al", 0.9991, 0.9962, 0.7222]]}, "definitions": "The barrier for holes is the channel's valence edge less the insulator's, and that for electrons is the insulator's conduction edge less the channel's. By our own rule, the glass's valence edge passes over one filled level for every 20 anions, which in oxides usually puts it 0.2 to 0.7 eV under the highest, and with nitrogen can put it further. Its conduction edge passes over up to as many empty levels that are spread over fewer than ten atoms.", "run_times": ["r²SCAN and HSE06 on the channel's crystal (8 atoms): 8 s on 16 vCPUs (Intel Xeon).", "melt, quench and vibrations of the glass with PET-MAD, 6 runs (115 atoms): 2,633 to 2,758 s each on 4 vCPUs (AMD EPYC).", "r²SCAN relaxation of the glass in the DFT code, 6 runs (115 atoms): 88 to 269 s each on 16 vCPUs (AMD EPYC).", "levels of the glass in the DFT code, once with HSE06 and twice with dielectric-dependent PBE0, 6 runs (115 atoms): 212 to 676 s each on 16 vCPUs (AMD EPYC, Intel Xeon).", "melt and quench of the insulator on the channel with PET-MAD, 10 runs (290 atoms): 1,516 to 2,910 s each on 16 vCPUs (AMD EPYC).", "r²SCAN relaxation of the stack in the DFT code, 10 runs (386 atoms): 184 to 541 s each on 16 vCPUs (Intel Xeon)."]}